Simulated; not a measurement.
{"formula": "Tm2Ti2O7", "space_group": "Fd-3m", "property": "point defect", "of": {"defect": "Mn on Ti's site"}, "method": {"name": "r²SCAN supercell at one k-point, searched from several starting structures in PBEsol, relaxed in VASP, given its energies by single points in our DFT code, corrected for its size, and set against HSE06's band edges", "program": "VASP 6.6.1 for the supercells' structures, with our DFT code for their energies, our DFT code for the band edges and the permittivity, and pydefect 0.10.1 for the correction", "known_error": "Twenty-nine levels of Ti to Cu, nearly all in tetrahedral semiconductors, were 0.2 eV from measured ones on average, but both in gaps of over 3.5 eV were 0.8 too high; formation energies were 0.5 eV off for Schottky and Frenkel pairs, nearly all in halides, and a like calculation of neutral oxygen vacancies was 0.8 eV off. All those tests but the oxygen vacancies' had VASP's energies for the supercells, and not our DFT code's. The cells weren't relaxed again in our DFT code, which would usually change the energies only slightly. A capture's relaxation and emission peak are more sensitive to that."}, "notes": ["Charges from +3 to −3 were calculated, in a supercell of 88 atoms whose images lie 10.0 Å apart. There, at one mean-value k-point, away from Γ, VASP relaxed 38 defect structures with PBEsol, and then, with r²SCAN, the best at each charge that the defect held. A relaxation stops, often at its first step in the second functional, once it is predicted to gain under 4 meV more in the first or 8 meV in the second, and that gain is counted. One that runs out of steps may have up to 50 meV left. The size correction (after Kumagai and Oba) uses a static permittivity of over 200.", "Aligned by the mean electrostatic potential, HSE06's valence-band top lies 0.69 eV below r²SCAN's, and its conduction-band bottom 0.55 eV above r²SCAN's, whose gap is 3.17 eV with the supercell's settings. The 4f electrons of Tm are held in the core, so any band edge, level or trapping that they would bring is left out. Unless it is said below, a deep level stays put while those edges move, so its depth changes by that edge's shift.", "Where Mn has a partly filled d or f shell, its levels are less sure, since r²SCAN misplaces such a shell.", "The remaining notes are on the crystal's structure and ground state.", "A real form can lie above another if it is made at high pressure or temperature. DFT can also misrank two forms, as r²SCAN puts rutile above anatase, and hcp Co above bcc.", "Tm is calculated as trivalent, with its 4f electrons held in the core, so their moment and levels are left out. Its PAW file is pslibrary's, regenerated with an added f projector that was set by agreement with VASP.", "Tm's empty 4f level may really lie below the conduction band, and narrow the gap.", "The gap in r²SCAN is usually too narrow, unless a real 4f level lies inside it."], "caution": "Some of these results are doubtful; see the notes after them.", "structure": {"origin_choice": 2, "cell": {"a": 9.996}, "sites": [["Tm", "16c", 0, 0, 0], ["Ti", "16d", 0.5, 0.5, 0.5], ["O", "8a", 0.125, 0.125, 0.125], ["O", "48f", 0.4176, 0.125, 0.125]], "relaxed_in": "r²SCAN", "starting_structure": "a calculated one from the Materials Project"}, "values": {"host_band_gap_eV": 4.41, "stable_charges": [3, 0, -1, -2], "further_charges_may_be_stable": true, "transition_levels": [{"charges": "+3/0", "above_valence_band_eV": 0.7, "below_conduction_band_eV": 3.71}, {"charges": "0/-1", "above_valence_band_eV": 3.07, "below_conduction_band_eV": 1.34}, {"charges": "-1/-2", "above_valence_band_eV": 3.3, "below_conduction_band_eV": 1.11}], "formation_energy_with_fermi_level_at_valence_band_top_eV": {"+3": -2.07, "+2": -1.35, "+1": -0.6, "0": 0.04, "-1": 3.12, "-2": 6.42}, "formation_energy_with_fermi_level_in_mid_gap_eV": 0.04, "growth_for_these_energies": {"favours_the_defect": "most", "chemical_potentials_from_elements_at_0_K_eV": {"Mn": -2.99, "Ti": -6.69}, "in_equilibrium_with": ["solid Tm₂Mn₂O₇ from the Materials Project"]}, "unpaired_electrons": {"+3": 0, "0": 3, "-1": 4, "-2": 5}, "capture_of_a_carrier": {"charge_before": -1, "captures": "hole", "zero_phonon_line_eV": 3.07, "relaxation_energy_eV": 1.0, "mean_phonon_energy_meV": 73, "huang_rhys_factor": 13.7, "classical_barrier_to_nonradiative_capture_eV": 1.07, "emission_peak_if_radiative_eV": 2.07, "emission_width_at_300_K_eV": 0.68}}, "ground_state": {"method": "r²SCAN", "program": "our DFT code", "energy_above_hull_meV_per_atom": 16, "magnetic_order_without_4f_moments": "none"}, "notes_on_the_results": {"notes": ["The formation energies and levels are from single points in our DFT code with r²SCAN, at the same k-point, on the structures that VASP relaxed: the perfect cell's and the defect's at charges of +3, +2, +1, 0, −1, −2 and −3. The elements' energies are our DFT code's too, as the chemical potentials are. The structures, the spins, the orbitals that decide which states count and the relaxation that follows a capture are VASP's. So are r²SCAN's own gap and band edges above, and the energy by which the perfect crystal traps a carrier, which therefore compares only roughly with the energies here. Our DFT code holds the 4f electrons of Tm in the core too, with an f projector that was set by agreement with VASP.", "The level (+3/0) takes more than one electron at once, but there the charge +2 lies 0.02 eV higher and +1 lies 0.06 eV higher, so near that a negative U isn't shown.", "At a charge of +3, it has 6 O at 1.68 to 2.13 Å, where Ti had 6 O at 1.95 Å. At a charge of 0, with three unpaired electrons and 96% of the atoms' spin on one Mn, it has 6 O at 1.90 Å, where Ti had 6 O at 1.95 Å. At a charge of −1, with four unpaired electrons and 91% of the atoms' spin on one Mn, it has 6 O at 1.90 to 2.02 Å, where Ti had 6 O at 1.95 Å. At a charge of −2, with five unpaired electrons and 87% of the atoms' spin on one Mn, it has 6 O at 2.05 Å, where Ti had 6 O at 1.95 Å. At a charge of −3, with four unpaired electrons and 81% of the atoms' spin on one Mn, it has 6 O at 2.04 to 2.08 Å, where Ti had 6 O at 1.95 Å.", "At a charge of −1 the defect can capture a hole from the valence-band top, which frees 3.07 eV. The atoms then move, by 2.2 amu^½ Å in mass-weighted distance, and give 1.00 eV to phonons, so the emission peaks at 2.07 eV. Of that relaxation, 0.31 eV is the correction for the cell's size, mostly for the ions' polarisation beyond it. The motion and its forces are only those within the cell. By the forces that set off that motion, the phonons' mean energy is 73 meV, and so the Huang–Rhys factor is 14. That makes the band 0.64 eV wide at half its height in the cold, and 0.68 eV at 300 K. The two states' parabolas cross 1.1 eV up, which is the classical barrier to capture without light. Any error in HSE06's gap passes into these energies. Stiff modes rule the phonons' mean energy, so the Huang–Rhys factor is a lower bound. This isn't the light of a transition within Mn's own d or f shells, which wasn't calculated. The hole is taken from its band's edge, though by this method it first traps itself in this crystal, by 0.43 eV, which would lower the zero-phonon line by as much. In our tests in GaN, this method's emission peaks were 0.15 to 0.9 eV too low.", "At a charge of −3, but for the move of the conduction-band bottom to HSE06's, electrons are bound hardly more deeply than in the perfect crystal, if at all, and may lie on the host. So that charge isn't counted. Whether a charge more negative than −2 is stable isn't known, since that turns on an energy that this method can't give.", "These numbers aren't settled, and are only for information. With the Fermi level at the valence-band top, the formation energy came out at 10.32 eV at a charge of −3. Counted from the valence-band top, the runs put the level (−2/−3) at 3.90 eV.", "O₂ is taken as no richer than at 1000 K and 1 bar, and all else is at 0 K. With the Fermi level less than 0.69 eV above the valence-band top, or less than 1.29 eV below the conduction-band bottom, its energy is below zero, so it would form until it had pushed the Fermi level back.", "The charge −1 is stable by only 0.11 eV, which is within this method's error, so it may not be stable at all. Only the nearest neighbours are listed, so longer bonds may be left out. In such a compound of Ti, HSE06's gap may be too wide as well as too narrow, and the levels' depths err with it. The edges' error also passes into the formation energies of charged states, and of those with a shallow or localised carrier.", "The remaining notes are on the crystal's structure and ground state.", "The crystal lies 16 meV per atom above another structure of this formula, one from the Materials Project in space group P2_1."]}, "run_times": {"this_property": ["Our DFT code, r²SCAN single point (22 atoms, 4×4×4 k-mesh): 8 s on 4 vCPUs (AMD EPYC).", "Our DFT code, HSE06 single point with band energies (22 atoms, 3×3×3 k-mesh, bands at 1 k-point): 32 s on 16 vCPUs (AMD EPYC).", "Our DFT code, r²SCAN single point with band energies (22 atoms, 4×4×4 k-mesh, bands at 4 k-points): 5 s on 4 vCPUs (AMD EPYC).", "Our DFT code, r²SCAN DFPT Γ-point phonons, permittivity and Born charges with their ground state (22 atoms, 4×4×4 k-mesh, 6×6×6 k-mesh for the field's response in a reduced basis): 6.0 min on 16 vCPUs (AMD EPYC).", "pydefect, finite-size charge corrections, 40 runs: 2 to 3 s each on 4 vCPUs, summing to 93 s.", "Our DFT code, r²SCAN single point, 8 runs (88 atoms, 1 k-point): from 15 s (charged cell) to 44 s (spin-polarised, charged cell) on 16 vCPUs (Intel Xeon), summing to 3.5 min.", "Its runs, timed or not, include those on the perfect crystal, and any on an element, but not those behind its hull of competing phases."]}}